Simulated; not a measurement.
{"formula": "C14H14Cl2Sn", "space_group": "C2/c", "property": "effective masses", "method": {"name": "r²SCAN+rVV10 without spin–orbit coupling or phonons, as the bare bands' conductivity masses, averaged over each edge's carriers at 300 K", "program": "The DFT code and BoltzTraP2 26.3.1", "known_error": "We have no test on crystals of molecules or on bands as narrow as its electrons', whose masses depend strongly on the functional, and whose real carriers often hop as small polarons."}, "notes": ["A carrier's mass is the harmonic mean over directions.", "The distance to the next band is the least at one k-point, among the states within 0.1 eV of the edge.", "A density-of-states mass gives the effective density of states at 300 K, and can lie under the conductivity mass where a band isn't parabolic.", "Values are capped at 50 mₑ. A heavier mass is only rough, and the interpolation's noise can make it far too light.", "Coordinates of k are in the reciprocal axes of the conventional cell.", "The remaining notes are on the crystal's structure and ground state.", "In a crystal of molecules, the gap in r²SCAN+rVV10 was typically 35 to 45% narrower than by G₀W₀ in our tests."], "structure": {"cell": {"a": 23.567, "b": 4.702, "c": 11.995, "beta": 92.78}, "sites": [["Sn", "4e", 0, 0.0219, 0.25], ["C", "8f", 0.08, 0.1805, 0.3216], ["C", "8f", 0.1216, 0.0487, 0.848], ["C", "8f", 0.1252, 0.1747, 0.9538], ["C", "8f", 0.1593, 0.1389, 0.7687], ["C", "8f", 0.1659, 0.3808, 0.9802], ["C", "8f", 0.1998, 0.3462, 0.7949], ["C", "8f", 0.2034, 0.4668, 0.9009], ["H", "8f", 0.0676, 0.2963, 0.3952], ["H", "8f", 0.0945, 0.3314, 0.2601], ["H", "8f", 0.0958, 0.1077, 0.0155], ["H", "8f", 0.1572, 0.0426, 0.6862], ["H", "8f", 0.1679, 0.4753, 0.0629], ["H", "8f", 0.229, 0.4131, 0.733], ["H", "8f", 0.2352, 0.3721, 0.4211], ["Cl", "8f", 0.0287, 0.3136, 0.6128]], "relaxed_in": "r²SCAN+rVV10", "starting_structure": "a measured one from the Crystallography Open Database"}, "values": {"electron_mass_mₑ": 3.1, "electron_masses_by_direction_mₑ": {"at 14° from the normal to the ab plane": 2.0, "along b": 3.4, "at 14° from a": 6.1}, "electron_density_of_states_mass_mₑ": 2.7, "effective_density_of_conduction_states_at_300_K_per_cm3": 1.1e+20, "conduction_bottom_at": "zone-boundary point k = (1, 0, 0)", "distance_to_the_next_conduction_band_eV": 0.07, "hole_mass_mₑ": 1.4, "hole_masses_by_direction_mₑ": {"along [101]": 0.94, "along b": 0.99, "at 25° from c": "over 50"}, "hole_density_of_states_mass_mₑ": 3.6, "effective_density_of_valence_states_at_300_K_per_cm3": 1.7e+20, "valence_top_at": "zone-boundary point k = (0.5, 0.5, −0.5)", "distance_to_the_next_valence_band_eV": 0.0}, "ground_state": {"method": "r²SCAN+rVV10", "program": "dft", "energy_above_hull_meV_per_atom": 138, "magnetic_order": "none"}, "notes_on_the_results": {"notes": ["Holes, whose edge lies at the zone-boundary point k = (0.5, 0.5, −0.5): 0.94 mₑ along [101], 0.99 along b and over 190 at 25° from c, with a harmonic mean of 1.44. Their density-of-states mass, with all bands and valleys, is 3.63 mₑ. At the edge's own wavevector, the next band lies 0.16 eV lower. Among the states within 0.1 eV of the edge, that vertical distance falls to zero."]}, "run_times": {"this_property": ["r²SCAN+rVV10 single point with band energies, 7 runs (62 atoms, 25 k-points): from 5 s (bands at 1 k-point) to 1.9 min (bands at 320 k-points) on 16 vCPUs, summing to 6.8 min.", "BoltzTraP2, band interpolation and Boltzmann transport (62 atoms, 6 bands, 704 irreducible k-points): 10 s on 4 vCPUs (AMD EPYC).", "Together these used 1.8 vCPU-hours."]}}